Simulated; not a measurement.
{"formula": "Na2PbSnS4", "space_group": "Pmn2_1", "property": "orbital make-up of the electronic states", "method": {"name": "r²SCAN+rVV10, with Löwdin's projections of the states", "program": "our DFT code", "known_error": "In our tests on 61 crystals, our DFT code and VASP agreed within 0.05 eV on a centre and 1 point on a share nine times in ten, but another choice of orbitals often changes a share by 10 to 60% of itself, and typically moves a centre by 0.1 eV, or by 0.3 for an early metal's d and 0.7 for a metal's p."}, "notes": ["Our DFT code projects the states on free atoms' orbitals, made orthogonal by Löwdin's method, and our own script averages over energy, so counts and shares are approximate.", "A shell's centre is the mean energy of the middle 80% of its filled states, over all its element's atoms, and its marks are the means around their 10% and 90% points. Its count includes its share of the bonds, so a formally empty shell has one too.", "Energies are from the valence-band top, and states are counted down to −17 eV. A shell may have gaps between its marks, so its centre is a mean and needn't be a level. Weight in a distant band can pull a mark far out, and the centre too.", "The shares of the highest filled and the lowest empty state are means over any states that are degenerate with them. Those within 0.3 eV can differ, since a flatter band nearby can outweigh that state.", "The rest of the states lies in shells that aren't named, such as most elements' outer s, or in no orbital, as between the atoms. Most metals' empty p shells aren't projected on, so their neighbours' counts and shares take in part of that weight.", "These states are calculated without spin–orbit coupling, which would split Pb 6p and Sn 5p.", "The remaining notes are on the crystal's structure and ground state.", "The gap in r²SCAN+rVV10 is typically 20 to 30% too narrow, by our tests."], "values": {"filled_shells": {"Pb 6s": {"electrons_per_atom": 1.9, "centre_eV": -6.59, "lower_mark_eV": -9.3, "upper_mark_eV": -1.1}, "Pb 6p": {"electrons_per_atom": 1.6, "centre_eV": null, "lower_mark_eV": null, "upper_mark_eV": -0.8}, "Sn 5s": {"electrons_per_atom": 1.2, "centre_eV": -7.91, "lower_mark_eV": -12.8, "upper_mark_eV": -5.2}, "Sn 5p": {"electrons_per_atom": 2.0, "centre_eV": null, "lower_mark_eV": null, "upper_mark_eV": -1.8}, "S 3p": {"electrons_per_atom": 4.9, "centre_eV": -1.56, "lower_mark_eV": -4.1, "upper_mark_eV": -0.4}}, "shares_within_0.3_eV_of_the_valence_band_top_percent": {"S 3p": 88, "Pb 6s": 6, "Pb 6p": 3, "Sn 5p": 1, "the rest": 2}, "shares_within_0.3_eV_of_the_conduction_band_bottom_percent": {"S 3p": 34, "Pb 6p": 24, "Sn 5s": 23, "Sn 5p": 5, "Pb 6s": 1, "the rest": 13}, "shares_of_the_highest_filled_state_percent": {"S 3p": 78, "Pb 6s": 13, "Pb 6p": 5, "Sn 5p": 1, "the rest": 2}, "shares_of_the_lowest_empty_state_percent": {"Pb 6p": 34, "S 3p": 28, "Sn 5s": 16, "Sn 5p": 8, "Pb 6s": 2, "the rest": 12}}, "structure": {"cell": {"a": 9.96, "b": 7.149, "c": 5.951}, "sites": [["Na", "4b", 0.2431, 0.1925, 0], ["Pb", "2a", 0, 0.7344, 0.0097], ["Sn", "2a", 0, 0.3456, 0.5612], ["S", "2a", 0, 0.3673, 0.9709], ["S", "2a", 0, 0.6747, 0.4717], ["S", "4b", 0.207, 0.1921, 0.4799]], "relaxed_in": "r²SCAN+rVV10", "starting_structure": "a calculated one from the Alexandria database"}, "ground_state": {"method": "r²SCAN+rVV10", "program": "our DFT code", "energy_above_hull_meV_per_atom": 69, "magnetic_order": "none"}, "notes_on_the_results": {"notes": ["Part of Pb 6p lies far down, among the s bands, which pull its lower mark down to −11.3 eV, and can pull its centre too, which comes out at −3.17 eV, so neither is given as a value.", "Part of Sn 5p lies far down, among the s bands, which pull its lower mark down to −11.7 eV, and can pull its centre too, which comes out at −5.27 eV, so neither is given as a value."]}, "run_times": {"this_property": ["Our DFT code, r²SCAN+rVV10 single point with density of states (16 atoms, 60 k-points, 480-point k-mesh for the density of states): 97 s on 16 vCPUs (Intel Xeon)."]}}